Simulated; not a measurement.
{"formula": "TiRh", "space_group": "P4/mmm", "property": "cell", "units": {"volume": "Å³ per atom", "a": "Å", "c": "Å"}, "notes": ["A calculated cell leaves out zero-point and thermal expansion, unless its method names them.", "The starting structure is a calculated one from the Materials Project, with 2 atoms in the primitive cell.", "Each ground state has the lowest of a few collinear magnetic orders, which needn't be the real crystal's.", "A method without structure_from relaxed the crystal itself. Its time sums all of its runs on this crystal, with any search of magnetic orders. A method with structure_from starts from that ground state, whose runs its time leaves out, and so does one with relaxed_again_from, which then relaxes the crystal by its own method. Runs on elements and free atoms, which many crystals share, are mostly left out too. Machines differ, so like runs' times can differ severalfold. K-points are counted before symmetry."], "calculated": {"the local density approximation": [{"method": "LDA", "program": "our DFT code", "values": {"volume": 14.06, "a": 2.894, "c": 3.357}, "magnetic_order": "none", "vCPU_hours": 0.11, "longest_run": "Our DFT code, LDA relaxation (2 atoms, 7,168 k-points, 5 steps): 12 s on 4 vCPUs (AMD EPYC)"}], "GGAs": [{"method": "AM05", "program": "VASP 6.6.1", "values": {"volume": 14.39, "a": 2.921, "c": 3.373}, "magnetic_order": "none"}, {"method": "BLYP", "program": "our DFT code", "values": {"volume": 15.57, "a": 3.002, "c": 3.456}, "magnetic_order": "none", "vCPU_hours": 0.11, "longest_run": "Our DFT code, BLYP relaxation (2 atoms, 6,292 k-points, 5 steps): 10 s on 4 vCPUs (AMD EPYC)"}, {"method": "PBE", "program": "our DFT code", "values": {"volume": 14.98, "a": 2.966, "c": 3.408}, "magnetic_order": "none", "vCPU_hours": 0.1, "longest_run": "Our DFT code, PBE relaxation (2 atoms, 6,656 k-points, 6 steps): 10 s on 4 vCPUs (Intel Xeon)"}, {"method": "PBEsol", "program": "our DFT code", "values": {"volume": 14.43, "a": 2.923, "c": 3.378}, "magnetic_order": "none", "vCPU_hours": 0.12, "longest_run": "Our DFT code, PBEsol relaxation (2 atoms, 7,220 k-points, 4 steps): 11 s on 4 vCPUs (AMD EPYC)"}, {"method": "revPBE", "program": "our DFT code", "values": {"volume": 15.22, "a": 2.983, "c": 3.421}, "magnetic_order": "none", "vCPU_hours": 0.11, "longest_run": "Our DFT code, revPBE relaxation (2 atoms, 6,656 k-points, 6 steps): 11 s on 4 vCPUs (AMD EPYC)"}, {"method": "RPBE", "program": "our DFT code", "values": {"volume": 15.31, "a": 2.989, "c": 3.426}, "magnetic_order": "none", "vCPU_hours": 0.11, "longest_run": "Our DFT code, RPBE relaxation (2 atoms, 6,656 k-points, 6 steps): 13 s on 4 vCPUs (Intel Xeon)"}], "GGAs with dispersion forces": [{"method": "BEEF-vdW", "program": "VASP 6.6.1", "values": {"volume": 15.11, "a": 2.976, "c": 3.412}, "magnetic_order": "none"}, {"method": "optB86b-vdW", "program": "VASP 6.6.1", "values": {"volume": 14.66, "a": 2.94, "c": 3.393}, "magnetic_order": "none"}, {"method": "optB88-vdW", "program": "VASP 6.6.1", "values": {"volume": 14.88, "a": 2.953, "c": 3.414}, "magnetic_order": "none"}, {"method": "PBE+D3", "program": "our DFT code", "values": {"volume": 14.43, "a": 2.925, "c": 3.375}, "magnetic_order": "none", "vCPU_hours": 0.12, "longest_run": "Our DFT code, PBE+D3 relaxation (2 atoms, 7,220 k-points, 4 steps): 10 s on 4 vCPUs (AMD EPYC)"}, {"method": "rev-vdW-DF2", "program": "VASP 6.6.1", "values": {"volume": 14.69, "a": 2.94, "c": 3.4}, "magnetic_order": "none"}, {"method": "revPBE+D3", "program": "our DFT code", "values": {"volume": 14.16, "a": 2.905, "c": 3.356}, "magnetic_order": "none", "vCPU_hours": 0.12, "longest_run": "Our DFT code, revPBE+D3 relaxation (2 atoms, 7,168 k-points, 4 steps): 10 s on 4 vCPUs (Intel Xeon)"}, {"method": "rVV10", "program": "VASP 6.6.1", "values": {"volume": 15.24, "a": 2.986, "c": 3.42}, "magnetic_order": "none"}, {"method": "vdW-DF-cx", "program": "VASP 6.6.1", "values": {"volume": 14.49, "a": 2.927, "c": 3.382}, "magnetic_order": "none"}, {"method": "vdW-DF2", "program": "VASP 6.6.1", "values": {"volume": 15.95, "a": 3.031, "c": 3.471}, "magnetic_order": "none"}, {"method": "vdW-DF3-opt2", "program": "VASP 6.6.1", "values": {"volume": 14.64, "a": 2.938, "c": 3.392}, "magnetic_order": "none"}], "meta-GGAs": [{"method": "LAK", "program": "VASP 6.6.1", "values": {"volume": 15.31, "a": 2.988, "c": 3.429}, "magnetic_order": "antiferromagnetic, undecided"}, {"method": "MS2", "program": "VASP 6.6.1", "values": {"volume": 14.62, "a": 2.925, "c": 3.417}, "magnetic_order": "none"}, {"method": "OFR2", "program": "VASP 6.6.1", "values": {"volume": 14.53, "a": 2.929, "c": 3.388}, "magnetic_order": "none"}, {"method": "revTPSS", "program": "VASP 6.6.1", "values": {"volume": 14.53, "a": 2.93, "c": 3.386}, "magnetic_order": "none"}, {"method": "r²SCAN", "program": "our DFT code", "values": {"volume": 14.72, "a": 2.945, "c": 3.395}, "magnetic_order": "antiferromagnetic, undecided", "vCPU_hours": 0.26, "longest_run": "Our DFT code, r²SCAN relaxation (4 atoms, 3,388 k-points, spin-polarised, 5 steps): 33 s on 4 vCPUs (Intel Xeon 6975P-C)"}, {"method": "r²SCAN", "program": "VASP 6.6.1", "values": {"volume": 14.73, "a": 2.943, "c": 3.402}, "magnetic_order": "antiferromagnetic, undecided"}, {"method": "r²SCAN+D3", "program": "our DFT code", "values": {"volume": 14.48, "a": 2.929, "c": 3.376}, "magnetic_order": "antiferromagnetic, undecided", "vCPU_hours": 0.24, "longest_run": "Our DFT code, r²SCAN+D3 relaxation (2 atoms, 7,220 k-points, 6 steps): 16 s on 4 vCPUs (Intel Xeon)"}, {"method": "r²SCAN+D4", "program": "our DFT code", "values": {"volume": 14.61, "a": 2.938, "c": 3.385}, "magnetic_order": "antiferromagnetic, undecided", "vCPU_hours": 0.32, "longest_run": "Our DFT code, r²SCAN+D4 relaxation (4 atoms, 3,610 k-points, spin-polarised, 5 steps): 23 s on 16 vCPUs (Intel Xeon)"}, {"method": "r²SCAN+rVV10", "program": "our DFT code", "values": {"volume": 14.59, "a": 2.936, "c": 3.385}, "magnetic_order": "antiferromagnetic, undecided", "vCPU_hours": 0.35, "longest_run": "Our DFT code, r²SCAN+rVV10 single point with band energies (4 atoms, 3,610 k-points, bands at 325 k-points, spin-polarised): 23 s on 16 vCPUs (AMD EPYC)"}, {"method": "SCAN", "program": "VASP 6.6.1", "values": {"volume": 14.55, "a": 2.924, "c": 3.405}, "magnetic_order": "none"}], "hybrid functionals": [{"method": "B3LYP", "program": "our DFT code", "values": {"volume": 15.11, "a": 2.954, "c": 3.464}, "magnetic_order": "antiferromagnetic, undecided", "vCPU_hours": 8.9, "longest_run": "Our DFT code, B3LYP relaxation (4 atoms, 1,014 k-points, spin-polarised, 6 steps): 15 min on 16 vCPUs (AMD EPYC)"}, {"method": "HSE06", "program": "our DFT code", "values": {"volume": 14.6, "a": 2.931, "c": 3.4}, "magnetic_order": "antiferromagnetic, undecided", "vCPU_hours": 7.3, "longest_run": "Our DFT code, HSE06 relaxation (4 atoms, 1,014 k-points, spin-polarised, 4 steps): 15 min on 16 vCPUs (Intel Xeon)"}, {"method": "HSE06+D3", "program": "our DFT code", "values": {"volume": 13.93, "a": 2.885, "c": 3.348}, "magnetic_order": "antiferromagnetic, undecided", "vCPU_hours": 8.7, "longest_run": "Our DFT code, HSE06+D3 relaxation (4 atoms, 1,014 k-points, spin-polarised, 6 steps): 19 min on 16 vCPUs (AMD EPYC)"}, {"method": "HSEsol", "program": "our DFT code", "values": {"volume": 14.25, "a": 2.904, "c": 3.379}, "magnetic_order": "antiferromagnetic, undecided", "vCPU_hours": 8.8, "longest_run": "Our DFT code, HSEsol relaxation (2 atoms, 2,028 k-points, 5 steps): 14 min on 16 vCPUs (Intel Xeon)"}, {"method": "PBE0", "program": "our DFT code", "values": {"volume": 14.62, "a": 2.918, "c": 3.434}, "magnetic_order": "antiferromagnetic, undecided", "vCPU_hours": 18, "longest_run": "Our DFT code, PBE0 relaxation (4 atoms, 1,014 k-points, spin-polarised, 6 steps): 44 min on 16 vCPUs (AMD EPYC)"}, {"method": "r²SCAN0", "program": "our DFT code", "values": {"volume": 14.5, "a": 2.926, "c": 3.387}, "magnetic_order": "antiferromagnetic, undecided", "vCPU_hours": 12, "longest_run": "Our DFT code, r²SCAN0 single point (4 atoms, 1,014 k-points, spin-polarised): 24 min on 16 vCPUs (Intel Xeon)"}, {"method": "r²SCANh", "program": "our DFT code", "values": {"volume": 14.78, "a": 2.945, "c": 6.818}, "magnetic_order": "ferromagnetic, undecided", "vCPU_hours": 15, "longest_run": "Our DFT code, r²SCANh relaxation (4 atoms, 1,014 k-points, spin-polarised, 12 steps): 44 min on 16 vCPUs (AMD EPYC)", "notes_on_the_results": {"notes": ["Its relaxed structure has 4 atoms in the primitive cell, where the starting one has 2."]}}]}}